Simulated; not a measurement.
{"formula": "MgMn3F8", "space_group": "Pm-3m", "property": "electric field gradients and quadrupole couplings", "method": {"name": "r²SCAN+U (U = 1.7 eV on Mn)", "program": "dft", "known_error": "In our tests on 74 crystals, none a known magnet or with a U, 83 quadrupole couplings lay typically 10% from the measured ones, but small ones can be far off, and in four salts with nearly degenerate d orbitals Fe's Mössbauer splittings were mostly 1.6 to 3 times too large."}, "notes": ["The gradients are for atoms at rest. Vzz is the tensor's principal value of largest size. A coupling is the size of eQVzz/h, for the isotope's tabulated quadrupole moment Q (Stone, IAEA, INDC(NDS)-0833, 2021).", "The gradients are those of the magnetic state, whose order, uneven filling of the orbitals or slight distortion can give a site a gradient or an asymmetry that the structure's symmetry forbids. Where it makes a site's atoms differ, the largest is given. An NQR line leaves out the hyperfine field of that order, which would split it.", "The remaining notes are on the crystal's structure and ground state.", "In our tests on five chlorides and bromides, the gap in r²SCAN with a U was up to 1.5 eV too narrow. We have tested no fluoride, whose gap may be several eV too narrow.", "r²SCAN+U can choose the wrong magnetic order, or give one to a crystal that really has none."], "caution": "The crystal's structure or ground state is in some doubt; see the notes after the results.", "structure": {"cell": {"a": 5.117}, "sites": [["Mg", "1a", 0, 0, 0], ["Mn", "3c", 0, 0.5, 0.5], ["F", "8g", 0.2451, 0.2451, 0.2451]], "relaxed_in": "r²SCAN+U (U = 1.7 eV on Mn)", "starting_structure": "a calculated one from the Alexandria database"}, "values": {"sites": {"Mg": {"Vzz_1e21_V_per_m2": 0.0}, "Mn": {"Vzz_1e21_V_per_m2": 0.62, "asymmetry": 0.0, "Vzz_axis": "along ⟨100⟩", "isotope": "55Mn", "quadrupole_coupling_size_MHz": 4.93, "highest_NQR_line_MHz": 1.48}, "F": {"Vzz_1e21_V_per_m2": 0.14, "asymmetry": 0.48}}}, "ground_state": {"method": "r²SCAN+U", "program": "dft", "energy_above_hull_meV_per_atom": 68, "magnetic_order": "antiferromagnetic", "kind_of_order_is_decided_in_this_method": false}, "notes_on_the_results": {"notes": ["Among the atoms of Mn, Vzz lies along 3 different directions.", "By Löwdin's projections, Mn's d orbitals hold 5.18 electrons, and dxy + dx²−y² − (dxz + dyz)/2 − dz² is 0.00, with z along the axis of Vzz. These counts move charge from anions to cations, so they compare only between sites with like neighbours, and to about 0.03 electron. A positive imbalance makes Vzz more positive, but uneven p orbitals, which aren't counted, often outweigh it.", "The remaining notes are on the crystal's structure and ground state.", "The magnetic order is undecided, since the lowest states are too close to rank with confidence.", "The gap depends on the order: in r²SCAN+U and on the same k-points, another state, with a net moment of 5.0 μB per formula unit, has a gap that is 0.19 eV narrower."]}, "run_times": {"this_property": ["r²SCAN+U single point with electric field gradients (24 atoms, 216 k-points, spin-polarised): 35 s on 16 vCPUs (AMD EPYC).", "r²SCAN+U single point (24 atoms, 216 k-points, spin-polarised): 48 s on 16 vCPUs (AMD EPYC).", "Together these used 22 vCPU-minutes."]}}